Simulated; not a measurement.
{"title": "First ligand exchange, on hydroxylated monoclinic ZrO₂(-111), with 4.5 bridging OH per nm²: GaMe₃ binds at O–H and loses Me as CH₄", "sort": "first ligand exchange", "process": "Steps of this sort occur in a precursor's half-cycle of atomic layer deposition. These molecules and this surface are one of many combinations that were calculated for comparison, and need not be a working process.", "equation": "O–H* + GaMe₃ → O–GaMe₂* + CH₄", "notation": "A star marks what is bound to the surface. Me is methyl.", "surface": "hydroxylated monoclinic ZrO₂(-111), with 4.5 bridging OH per nm²", "molecules": ["GaMe₃, trimethylgallium (TMGa)", "CH₄, methane"], "series": [{"series": "on several surfaces: GaMe₃ binds at X–H and loses Me as CH₄", "what_changes": "the surface", "here": "hydroxylated monoclinic ZrO₂(-111), with 4.5 bridging OH per nm²"}, {"series": "on hydroxylated monoclinic ZrO₂(-111), with 4.5 bridging OH per nm²: MMe₃ binds at O–H and loses Me as CH₄", "what_changes": "the central atom M", "here": "Ga"}], "method": {"slab": "The slab was cut from the bulk crystal, with 3 trilayers, of which the lowest is held. Water was split on it, at places that were sought with the learned potential PET-MAD and ranked in r²SCAN+rVV10. Its back has the same ending, which is held too. The cell has r²SCAN+rVV10's own lattice constants. Every OH bridges two Zr, whereas half of those on the like face of HfO₂ are terminal, so the two differ in their sites as well as their cation. For this record DFT relaxed all but the 45 held atoms of the slab's 126 (Zr₃₆H₁₂O₇₈), in a periodic cell of 11.97 by 12.18 Å at 114° (1.33 nm²) that is 27.5 Å high.", "dft": "Plane-wave PAW DFT in our DFT code, with a cutoff of 540 eV (around which the plane waves fade out), the Γ point alone, Gaussian smearing of 0.01 eV and a dipole correction. Each gas is one molecule in a box, at the same cutoff. Structures were converged on r²SCAN+rVV10's own forces, to 0.03 eV/Å unless a doubt says otherwise, by our optimiser, in which a learned potential only chooses the next point. Each energy is then a single point with a search for lower electronic states, magnetic ones included. The values in HSE06-D3(BJ), rev-vdW-DF2, RPBE and ωB97M-V are such single points on r²SCAN+rVV10's structures, and not those methods' own minima or saddles. RPBE has no dispersion term, so can put a state that dispersion binds, as it does a large adsorbed molecule, far too high.", "search": "Paths were searched with the potential PET-MAD (PET-MAD-S 1.6, learned from r²SCAN without spin), with D3(BJ) added. From 22 choices of reacting atoms it relaxed 210 poses with the bonds half made, tried to climb from 32 of them to saddles, and drove the bonds from 20 other starts, and found 52 paths, repeats included. The choices were of these sorts: at an OH bonded to two Zr, with that group's own hydrogen; at an O atom bonded to three Zr, with the proton of a neighbour, an OH bonded to two Zr; at an OH bonded to two Zr, with that group's own hydrogen, from a start that also touches an O atom bonded to three Zr. A second learned potential made 184 further searches for saddles and relaxed 200 poses of the adsorbed gas. 9 of the lowest paths were then tried in DFT. The record gives one that runs downhill from the gas if there is one, and otherwise the lowest, preferring those without side reactions. Each saddle has a negative curvature in DFT, and was followed down on both sides. A lower path, or another reaction altogether, may exist. Any barrier between the gas and the path's start wasn't searched for in DFT.", "zero_point_terms": "They are harmonic, from the vibrations of 20 atoms at and around the reacting bonds, with all the others held. Each is for r²SCAN+rVV10's own states, and needn't suit a method whose value is between others.", "warnings": "The optimiser's points go through the program's interface for dynamics, which can warn of a trajectory's energy whenever the search jumps to an unrelated structure. A real change of electronic state at a given structure shows against its single point, and is then listed as a doubt."}, "known_errors": ["This sort of step missed our check against measurements. Against 4 measured apparent activation energies, of silanes with silica's OH and of water with Al–CH₃, with zero-point terms added, r²SCAN+rVV10 was off by 0.27 eV on average (31% of their mean size), and too low in 2. On the same structures the error was 0.26 eV (30%) in HSE06-D3(BJ), 0.28 eV (33%) in rev-vdW-DF2, 0.48 eV (56%) in RPBE. Of 5 differences over 0.3 eV between those cases, r²SCAN+rVV10 had the right sign in 3, and was off by 0.45 eV (55%) on average. One reference was measured in supercritical CO₂, and one is our slope through two measured rates. No barrier of a metal precursor, or on a nitride, was checked. As a rough test of energies, one molecule's ligand exchanges in r²SCAN+rVV10 released this share of a whole cycle's measured heat, which includes the film's condensation: 72% for Al₂O₃.", "In 97 random steps of this kind, searched with one potential, a second search with twice the tries found a path more than 0.1 eV lower, or one with no barrier, in 16, where barriers averaged 0.9 eV. Three slower ones hadn't ended, and neither search can find a mechanism that wasn't among its routes.", "On our structures, mostly of non-metals, VASP's single points repeated 133 of r²SCAN+rVV10's barriers to 0.008 eV on average (1% of their mean size), and 159 reaction energies to 0.012 eV (1%). A finer k-mesh moved such values by under 0.01 eV on average (under 1%), and by 0.17 eV at most.", "Energies are electronic ones, extrapolated to no smearing, with no zero-point, thermal or entropy terms and no spin–orbit coupling. They hold for this slab and coverage, and the slab's size wasn't varied for this case."], "reacting_bonds": {"site_and_mechanism": "at an O atom bonded to three Zr, with the proton of a neighbour, an OH bonded to two Zr", "bonds_to_form": ["H121–C128", "Ga127–O110"], "bonds_to_break": ["O115–H121", "Ga127–C128"]}, "outcome": "One saddle was found on the path.", "values": [{"quantity": "barrier", "definition": "The energy of the saddle less that of the adsorbed complex. The path itself starts 0.07 eV above the latter, and no barrier between those two was calculated.", "eV": {"r²SCAN+rVV10": 0.96, "HSE06-D3(BJ)": 1.08, "rev-vdW-DF2": 0.92, "RPBE": 1.24, "ωB97M-V": 1.16}, "agreement": "The slab's 4 methods with dispersion span 0.24 eV, or 25% of r²SCAN+rVV10's value.", "zero_point_term_to_add_eV": {"r²SCAN+rVV10": -0.1}}, {"quantity": "saddle's energy from the gas", "definition": "The energy of the saddle less that of the reactants apart. It's negative where the saddle lies below the gas's level.", "eV": {"r²SCAN+rVV10": -0.4, "HSE06-D3(BJ)": -0.42, "rev-vdW-DF2": -0.13, "RPBE": 1.21, "ωB97M-V": -0.21}, "agreement": "The slab's 4 methods with dispersion agree on the sign, and span 0.29 eV, or 72% of r²SCAN+rVV10's value. RPBE, without dispersion, has the opposite sign to r²SCAN+rVV10.", "zero_point_term_to_add_eV": {"r²SCAN+rVV10": -0.03}}, {"quantity": "reverse barrier", "definition": "The energy of the saddle less that of the path's end.", "eV": {"r²SCAN+rVV10": 0.92, "HSE06-D3(BJ)": 0.98, "rev-vdW-DF2": 0.95, "RPBE": 1.15, "ωB97M-V": 1.04}, "agreement": "The slab's 4 methods with dispersion span 0.12 eV, or 13% of r²SCAN+rVV10's value.", "zero_point_term_to_add_eV": {"r²SCAN+rVV10": -0.11}}, {"quantity": "adsorption energy", "definition": "The energy of the adsorbed complex less that of the reactants apart. It's negative where the gas binds. The value includes a change of the surface's own, in which Zr103–O119 parted. Only places near the reacting sites were searched.", "eV": {"r²SCAN+rVV10": -1.37, "HSE06-D3(BJ)": -1.5, "rev-vdW-DF2": -1.05, "RPBE": -0.03, "ωB97M-V": -1.37}, "agreement": "The slab's 4 methods with dispersion agree on the sign, and span 0.45 eV, or 33% of r²SCAN+rVV10's value.", "zero_point_term_to_add_eV": {"r²SCAN+rVV10": 0.07}}, {"quantity": "reaction energy", "definition": "The energy of the products apart less that of the reactants apart. It's negative where the step releases energy. The surface after was relaxed from this path's end, and may not be in its lowest form.", "eV": {"r²SCAN+rVV10": -1.09, "HSE06-D3(BJ)": -1.12, "rev-vdW-DF2": -0.89, "RPBE": -0.09, "ωB97M-V": -0.99}, "agreement": "The slab's 4 methods with dispersion agree on the sign, and span 0.23 eV, or 21% of r²SCAN+rVV10's value. RPBE, without dispersion, has the same sign as r²SCAN+rVV10.", "zero_point_term_to_add_eV": {"r²SCAN+rVV10": 0.04}}, {"quantity": "reaction energy to the lowest product found", "definition": "The same equation's energy, to the lowest product of a separate search over sites and conformers, which a learned potential proposed and DFT relaxed. No path to that product was calculated. This case's series take this value. Its route or site, before it relaxed: at an OH bonded to two Zr, with that group's own hydrogen, from a start that also touches an O atom bonded to three Zr. In it O107 is bonded to Ga127, Zr103, Zr100 and Zr97; O119 is bonded to Ga127 and Zr97; Ga127 is bonded to O119, C128, C136 and O107.", "eV": {"r²SCAN+rVV10": -1.99, "HSE06-D3(BJ)": -2.12, "rev-vdW-DF2": -1.73, "RPBE": -1.02, "ωB97M-V": -1.9}, "agreement": "The slab's 4 methods with dispersion agree on the sign, and span 0.39 eV, or 20% of r²SCAN+rVV10's value. RPBE, without dispersion, has the same sign as r²SCAN+rVV10."}, {"quantity": "reaction energy before anything leaves", "definition": "The energy of the path's end less that of the reactants apart.", "eV": {"r²SCAN+rVV10": -1.32, "HSE06-D3(BJ)": -1.4, "rev-vdW-DF2": -1.08, "RPBE": 0.05, "ωB97M-V": -1.24}, "agreement": "The slab's 4 methods with dispersion agree on the sign, and span 0.32 eV, or 24% of r²SCAN+rVV10's value. RPBE, without dispersion, has the opposite sign to r²SCAN+rVV10.", "zero_point_term_to_add_eV": {"r²SCAN+rVV10": 0.08}}, {"quantity": "desorption energy of what leaves", "definition": "The energy of the products apart less that of the path's end. It includes the surface's relaxation afterwards, and no barrier to it was searched for.", "eV": {"r²SCAN+rVV10": 0.23, "HSE06-D3(BJ)": 0.29, "rev-vdW-DF2": 0.19, "RPBE": -0.15, "ωB97M-V": 0.26}, "agreement": "The slab's 4 methods with dispersion agree on the sign, and span 0.10 eV, or 43% of r²SCAN+rVV10's value. RPBE, without dispersion, has the opposite sign to r²SCAN+rVV10.", "zero_point_term_to_add_eV": {"r²SCAN+rVV10": -0.04}}], "rate_constants": {"about": "log₁₀ of rates in s⁻¹ over one saddle at one site, by harmonic transition-state theory. Each takes its method's energies, and r²SCAN+rVV10's quantum vibrations of the atoms that the zero-point terms cover, with those under 50 cm⁻¹ raised to that. The spread is that of the methods with dispersion. It isn't the whole error, since tunnelling, other paths, anharmonic motion and the other atoms' entropy are left out. None is given where a barrier is too low for the theory, or from a molecule that the method binds by under 3kT. They haven't been checked against measurements, and aren't rates of growth or etching.", "tables": [{"of": "From the gas over the saddle. It's for a free site and an ideal gas at 1 Torr, and holds while adsorbed molecules mostly desorb again. None is given where they would mostly fill the site.", "rates": [{"celsius": 100, "log10_per_second": {"r²SCAN+rVV10": null, "HSE06-D3(BJ)": null, "rev-vdW-DF2": 0.8, "RPBE": -17.3, "ωB97M-V": null}}, {"celsius": 200, "log10_per_second": {"r²SCAN+rVV10": null, "HSE06-D3(BJ)": null, "rev-vdW-DF2": 0.3, "RPBE": -13.9, "ωB97M-V": null}}, {"celsius": 300, "log10_per_second": {"r²SCAN+rVV10": 2.5, "HSE06-D3(BJ)": 2.6, "rev-vdW-DF2": 0.1, "RPBE": -11.7, "ωB97M-V": 0.7}, "spread_in_decades": 2.5}, {"celsius": 400, "log10_per_second": {"r²SCAN+rVV10": 1.9, "HSE06-D3(BJ)": 2.1, "rev-vdW-DF2": -0.1, "RPBE": -10.1, "ωB97M-V": 0.5}, "spread_in_decades": 2.2}]}, {"of": "From the adsorbed complex over the saddle. The molecule can desorb instead, so this doesn't rank gases by how readily they react.", "rates": [{"celsius": 100, "log10_per_second": {"r²SCAN+rVV10": 0.8, "HSE06-D3(BJ)": -0.8, "rev-vdW-DF2": 1.4, "RPBE": null, "ωB97M-V": -2.0}, "spread_in_decades": 3.4}, {"celsius": 200, "log10_per_second": {"r²SCAN+rVV10": 3.2, "HSE06-D3(BJ)": 2.0, "rev-vdW-DF2": 3.7, "RPBE": null, "ωB97M-V": 1.1}, "spread_in_decades": 2.6}, {"celsius": 300, "log10_per_second": {"r²SCAN+rVV10": 4.9, "HSE06-D3(BJ)": 3.8, "rev-vdW-DF2": 5.3, "RPBE": null, "ωB97M-V": 3.1}, "spread_in_decades": 2.2}, {"celsius": 400, "log10_per_second": {"r²SCAN+rVV10": 6.0, "HSE06-D3(BJ)": 5.1, "rev-vdW-DF2": 6.3, "RPBE": null, "ωB97M-V": 4.5}, "spread_in_decades": 1.8}]}, {"of": "Backwards from the path's end over the saddle. The molecule can desorb instead, so this doesn't rank gases by how readily they react.", "rates": [{"celsius": 100, "log10_per_second": {"r²SCAN+rVV10": -0.1, "HSE06-D3(BJ)": -0.9, "rev-vdW-DF2": -0.5, "RPBE": null, "ωB97M-V": -1.7}, "spread_in_decades": 1.6}, {"celsius": 200, "log10_per_second": {"r²SCAN+rVV10": 2.1, "HSE06-D3(BJ)": 1.5, "rev-vdW-DF2": 1.8, "RPBE": null, "ωB97M-V": 0.9}, "spread_in_decades": 1.2}, {"celsius": 300, "log10_per_second": {"r²SCAN+rVV10": 3.6, "HSE06-D3(BJ)": 3.1, "rev-vdW-DF2": 3.4, "RPBE": null, "ωB97M-V": 2.6}, "spread_in_decades": 1.0}, {"celsius": 400, "log10_per_second": {"r²SCAN+rVV10": 4.6, "HSE06-D3(BJ)": 4.2, "rev-vdW-DF2": null, "RPBE": null, "ωB97M-V": 3.8}}]}]}, "states": {"about": "All of these are r²SCAN+rVV10's, unless a key names another method. An atom's number is its place in the cell, and a bonded neighbour is any atom within about 1.3 times the sum of the covalent radii, which at a saddle can be a mere contact. Energies count from the surface before the step, with any arriving gas far away. An imaginary wavenumber is from DFT's curvature along a direction that the optimiser's model gave, so its size is a lower limit. Stiff vibrations are the harmonic ones above 1300 cm⁻¹, of the atoms around the reacting bonds alone. A slab's gap and edges are those of the whole thin slab at its k-points, surface states and underside included, so they aren't the material's own. Where a molecule has no bound empty level, its LUMO is a state of its box. The dipole is the whole cell's, and is positive where its positive end is on top.", "in_order": [{"state": "the surface before the step", "is": "a minimum", "lengths_Å": {"O115–H121": 0.96}, "stiff_vibrations_per_cm": [3806], "bonded_neighbours_Å": {"O110": "Zr97 2.08, Zr101 2.22, Zr105 2.27", "O115": "H121 0.96, Zr92 2.22, Zr105 2.22", "H121": "O115 0.96"}, "bader_charges_e": {"O110": -1.35, "O115": -1.28, "H121": 0.57}, "gap_eV": {"r²SCAN+rVV10": 4.43, "HSE06-D3(BJ)": 5.56}, "band_edges_from_the_vacuum_eV": {"r²SCAN+rVV10": {"highest_filled": -6.52, "lowest_empty": -2.09}, "HSE06-D3(BJ)": {"highest_filled": -7.22, "lowest_empty": -1.67}}, "dipole_e_Å": 0.0}, {"state": "the arriving gas", "is": "a molecule of GaC₃H₉", "lengths_Å": {"Ga127–C128": 1.96}, "bonded_neighbours_Å": {"Ga127": "C128 1.96, C136 1.96, C132 1.96", "C128": "H131 1.09, H130 1.09, H129 1.09, Ga127 1.96"}, "bader_charges_e": {"Ga127": 1.31, "C128": -0.41}, "homo_lumo_gap_eV": {"r²SCAN+rVV10": 5.44, "HSE06-D3(BJ)": 6.18}}, {"state": "the adsorbed complex", "is": "a minimum off the path, the lowest that was found with the gas whole, which may lie at another site", "energy_eV": -1.37, "lengths_Å": {"Ga127–C128": 1.99, "Ga127–O119": 2.04, "C136–Zr100": 2.98}, "bonded_neighbours_Å": {"Zr100": "O79 2.02, O94 2.08, O113 2.10, O107 2.16, O109 2.21, O89 2.28", "O119": "H125 0.96, Ga127 2.04, Zr97 2.14", "Ga127": "C132 1.98, C128 1.99, C136 2.00, O119 2.04", "C128": "H130 1.09, H131 1.09, H129 1.10, Ga127 1.99", "C136": "H138 1.09, H139 1.10, H137 1.10, Ga127 2.00"}, "bader_charges_e": {"Zr100": 2.66, "O119": -1.26, "Ga127": 1.44, "C128": -0.42, "C136": -0.43, "sum over the atoms from the gas": -0.05}, "gap_eV": {"r²SCAN+rVV10": 3.51, "HSE06-D3(BJ)": 4.47}, "dipole_e_Å": -0.37, "other_bonds_since_the_reactants": "O119–Ga127 formed, and Zr103–O119 parted"}, {"state": "the path's start", "is": "a minimum", "energy_eV": -1.29, "lengths_Å": {"H121–C128": 2.3, "Ga127–O110": 2.02, "O115–H121": 0.96, "Ga127–C128": 2.0}, "other_bonds_since_the_reactants": "Zr105–C136 formed"}, {"state": "the saddle", "is": "a saddle", "energy_eV": -0.4, "lengths_Å": {"H121–C128": 1.36, "Ga127–O110": 1.94, "O115–H121": 1.31, "Ga127–C128": 2.19}, "angles_deg": {"O115–H121–C128": 170, "Ga127–C128–H121": 68, "C128–Ga127–O110": 101}, "imaginary_wavenumber_per_cm": 1172, "bonded_neighbours_Å": {"O110": "Ga127 1.94, Zr97 2.15, Zr101 2.29, Zr105 2.52", "O115": "Zr92 2.06, Zr105 2.12", "H121": "C128 1.36", "Ga127": "O110 1.94, C132 1.97, C136 1.98, C128 2.19", "C128": "H130 1.09, H131 1.09, H129 1.10, H121 1.36, Ga127 2.19"}, "bader_charges_e": {"O110": -1.37, "O115": -1.28, "H121": 0.43, "Ga127": 1.47, "C128": -0.49}, "gap_eV": {"r²SCAN+rVV10": 4.23, "HSE06-D3(BJ)": 5.22}, "dipole_e_Å": 0.07}, {"state": "the path's end", "is": "a minimum", "energy_eV": -1.32, "lengths_Å": {"H121–C128": 1.09, "Ga127–O110": 1.95, "O115–H121": 2.51, "Ga127–C128": 4.29}, "bonded_neighbours_Å": {"O110": "Ga127 1.95, Zr97 2.12, Zr101 2.31, Zr105 2.57", "O115": "Zr92 1.98, Zr105 2.00", "H121": "C128 1.09", "Ga127": "C136 1.95, C132 1.96, O110 1.95, O112 2.05", "C128": "H131 1.09, H130 1.09, H129 1.09, H121 1.09"}, "bader_charges_e": {"O110": -1.36, "O115": -1.23, "H121": 0.03, "Ga127": 1.45, "C128": -0.03}, "gap_eV": {"r²SCAN+rVV10": 4.37, "HSE06-D3(BJ)": 5.47}, "dipole_e_Å": 0.09, "other_bonds_since_the_reactants": "O112–Ga127 formed"}, {"state": "the surface after the step", "is": "a minimum", "lengths_Å": {"Ga127–O110": 1.95}, "bonded_neighbours_Å": {"O110": "Ga127 1.95, Zr97 2.12, Zr101 2.31, Zr105 2.58", "O115": "Zr92 1.98, Zr105 1.99", "Ga127": "C136 1.95, C132 1.96, O110 1.95, O112 2.05"}, "bader_charges_e": {"O110": -1.36, "O115": -1.23, "Ga127": 1.45}, "gap_eV": {"r²SCAN+rVV10": 4.37, "HSE06-D3(BJ)": 5.47}, "band_edges_from_the_vacuum_eV": {"r²SCAN+rVV10": {"highest_filled": -6.37, "lowest_empty": -2.0}, "HSE06-D3(BJ)": {"highest_filled": -7.07, "lowest_empty": -1.6}}, "dipole_e_Å": 0.09, "other_bonds_since_the_reactants": "O112–Ga127 formed"}, {"state": "the leaving gas", "is": "a molecule of CH₄", "lengths_Å": {"H121–C128": 1.09}, "bonded_neighbours_Å": {"H121": "C128 1.09", "C128": "H129 1.09, H131 1.09, H130 1.09, H121 1.09"}, "bader_charges_e": {"H121": 0.0, "C128": 0.02}, "homo_lumo_gap_eV": {"r²SCAN+rVV10": 9.74, "HSE06-D3(BJ)": 10.18}}]}, "structures": {"about": "Positions in Å of the reacting groups and the atoms that hold them, with the vacuum along +z. The slab is periodic in its plane, so two bonded atoms may be printed a cell apart. The minima and saddles are r²SCAN+rVV10's.", "the path's start": "Zr92 7.18 -1.92 14.02; Zr97 7.83 2.10 14.31; Zr101 4.60 3.30 14.42; Zr105 4.27 -0.22 14.87; O110 5.90 1.50 15.01; O112 3.35 1.74 15.07; O115 6.08 -1.25 15.73; H121 6.56 -0.81 16.44; Ga127 5.83 1.59 17.02; C128 7.58 0.87 17.64; H129 8.28 0.58 16.84; H130 7.43 0.00 18.28; H131 8.12 1.62 18.22; C132 5.25 3.47 17.34; H133 5.36 3.64 18.42; H134 4.19 3.65 17.14; H135 5.82 4.27 16.86; C136 4.36 0.38 17.69; H137 3.41 0.90 17.77; H138 4.15 -0.65 17.37; H139 4.75 0.24 18.71", "the saddle": "Zr92 7.13 -1.87 14.09; Zr97 7.86 2.12 14.30; Zr101 4.62 3.30 14.38; Zr105 4.31 -0.27 14.87; O110 5.95 1.62 15.16; O112 3.40 1.74 15.07; O115 6.09 -1.09 15.68; H121 6.78 -0.38 16.54; Ga127 5.90 1.44 17.09; C128 7.66 0.17 17.42; H129 8.21 -0.76 17.22; H130 7.48 0.17 18.49; H131 8.36 0.97 17.17; C132 6.24 3.18 17.93; H133 7.25 3.23 18.35; H134 5.53 3.34 18.74; H135 6.13 4.02 17.23; C136 4.38 0.41 17.83; H137 3.48 1.03 17.88; H138 4.10 -0.57 17.46; H139 4.73 0.24 18.86", "the path's end": "Zr92 7.12 -1.86 14.12; Zr97 7.82 2.11 14.35; Zr101 4.62 3.37 14.35; Zr105 4.37 -0.37 14.84; O110 5.92 1.65 15.18; O112 3.44 1.78 15.27; O115 6.01 -1.19 15.62; H121 7.76 -0.30 17.18; Ga127 4.82 1.86 16.78; C128 8.59 0.06 17.79; H129 9.39 -0.67 17.78; H130 8.25 0.20 18.82; H131 8.95 1.02 17.41; C132 4.97 3.72 17.38; H133 5.49 3.66 18.34; H134 4.00 4.18 17.56; H135 5.55 4.40 16.75; C136 4.62 0.32 17.97; H137 3.86 0.60 18.71; H138 4.32 -0.63 17.54; H139 5.57 0.17 18.47"}, "run_times": ["search for the step's paths with the learned potential PET-MAD and D3(BJ) (139 atoms): 4,796 s on 16 vCPUs (AMD EPYC).", "first guesses at the step's saddles with the learned potential PET-MAD and D3(BJ) (139 atoms): 525 s on 16 vCPUs (AMD EPYC).", "searches for saddles and their ends with a learned potential, and not DFT, 3 runs (139 atoms): 41 to 129 s each on one shared H100.", "turning groups about their bonds, with no energies: 3 s on 4 vCPUs (Intel Xeon).", "relaxations with a learned potential, and not DFT, 2 runs (134 to 139 atoms): 38 to 39 s each on one shared H100.", "checks of the proposed structures with the learned potential PET-MAD and D3(BJ), 2 runs (139 atoms): 62 to 407 s each on 8 vCPUs (AMD EPYC).", "r²SCAN+rVV10 relaxation in our DFT code, with the learned potential PET-MAD choosing the steps, 10 runs (126 to 139 atoms): 38 to 363 s each on 16 vCPUs (AMD EPYC, Intel Xeon).", "r²SCAN+rVV10 single point in our DFT code, with a search for lower electronic states, 13 runs (126 to 139 atoms): 76 to 507 s each on 16 vCPUs (AMD EPYC, Intel Xeon).", "r²SCAN+rVV10 relaxation of a molecule in our DFT code, with the learned potential PET-MAD choosing the steps, 3 runs (5 to 13 atoms): 13 to 44 s each on 8 vCPUs (AMD EPYC, Intel Xeon).", "r²SCAN+rVV10 single point of a molecule in our DFT code, with a search for lower electronic states, 3 runs (5 to 13 atoms): 17 to 42 s each on 8 vCPUs (AMD EPYC, Intel Xeon).", "r²SCAN+rVV10 search for saddles and their ends in our DFT code, with the learned potential PET-MAD choosing the steps (139 atoms): 1,781 s on 16 vCPUs (AMD EPYC).", "search for the lowest product with the learned potential PET-MAD and D3(BJ) (139 atoms): 622 s on 16 vCPUs (AMD EPYC).", "rev-vdW-DF2 single point in our DFT code, with a search for lower electronic states, 2 runs (126 to 134 atoms): 55 to 72 s each on 16 vCPUs (AMD EPYC).", "RPBE single point in our DFT code, with a search for lower electronic states, 2 runs (126 to 134 atoms): 30 to 105 s each on 16 vCPUs (AMD EPYC).", "HSE06-D3(BJ) single point in our DFT code, with a search for lower electronic states (134 atoms): 19 s on one H100.", "ωB97M-V single point in our DFT code, with a search for lower electronic states (134 atoms): 46 s on one H100.", "rev-vdW-DF2 single point of a molecule in our DFT code, with a search for lower electronic states, 2 runs (5 to 13 atoms): 20 s each on 8 vCPUs (AMD EPYC).", "RPBE single point of a molecule in our DFT code, with a search for lower electronic states, 2 runs (5 to 13 atoms): 10 to 11 s each on 8 vCPUs (AMD EPYC).", "HSE06-D3(BJ) single point of a molecule in our DFT code, with a search for lower electronic states, 2 runs (5 to 13 atoms): 23 to 38 s each on 8 vCPUs (AMD EPYC).", "ωB97M-V single point of a molecule in our DFT code, with a search for lower electronic states, 2 runs (5 to 13 atoms): 46 to 98 s each on 8 vCPUs (AMD EPYC).", "HSE06-D3(BJ) single point in our DFT code, with a search for lower electronic states (126 atoms): 22 s on one H200.", "ωB97M-V single point in our DFT code, with a search for lower electronic states (126 atoms): 45 s on one H200.", "rev-vdW-DF2 single points on 4 structures in our DFT code, with a search for lower electronic states (139 atoms): 456 s on 16 vCPUs (Intel Xeon).", "RPBE single points on 4 structures in our DFT code, with a search for lower electronic states (139 atoms): 343 s on 16 vCPUs (Intel Xeon).", "HSE06-D3(BJ) single points on 4 structures in our DFT code, with a search for lower electronic states (139 atoms): 74 s on one H100.", "ωB97M-V single points on 4 structures in our DFT code, with a search for lower electronic states (139 atoms): 187 s on one H100.", "r²SCAN+rVV10 force constants by finite differences in our DFT code, 5 runs (126 to 139 atoms): 362 to 2,725 s each on 16 vCPUs (AMD EPYC, Intel Xeon).", "r²SCAN+rVV10 force constants by finite differences in our DFT code, 2 runs (5 to 13 atoms): 89 to 386 s each on 8 vCPUs (AMD EPYC)."]}